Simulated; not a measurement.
{"formula": "YbFe2O4", "space_group": "R-3m", "property": "sound speeds, the Debye temperature, and rough estimates of the thermal conductivity", "method": {"name": "Christoffel's equation for sound, starting from the crystal as relaxed in r²SCAN", "program": "dft", "in_general": "The elastic constants, from strained cells in the ground state's own method, give the speeds and the Debye temperature. Cahill's model gives the conductivity of a glass, and Slack's formula a rough one for the crystal, with no scattering calculated and the anharmonicity guessed from Poisson's ratio. In our test on 51 measured crystals, with r²SCAN's elastic constants, Slack's was typically off by a factor of 2.6, either way. The ground state's own program gives the stresses. Our own scripts fit the elastic constants to them, and apply the published formulas.", "caveats": ["The ground state's runs didn't search the filling of the open d or f shell, so a state of lower energy, perhaps with a gap, may have been missed."]}, "values": {"longitudinal_sound_speed_of_a_polycrystal_in_km/s": null, "shear_sound_speed_of_a_polycrystal_in_km/s": null, "Debye_mean_of_the_sound_speeds_in_km/s": null, "highest_sound_speed_in_any_direction_in_km/s": null, "lowest_sound_speed_in_any_direction_in_km/s": null, "acoustic_impedance_of_a_polycrystal_in_MRayl": null, "Debye_temperature_from_the_elastic_constants_in_K": null, "least_lattice_thermal_conductivity_at_300_K_by_Cahill's_model_in_W/(m_K)": null, "lattice_thermal_conductivity_at_300_K_by_Slack's_formula_in_W/(m_K)": null}, "structure": {"cell": {"a": 3.439, "c": 24.972}, "sites": [["Yb", "3a", 0, 0, 0], ["Fe", "6c", 0, 0, 0.2137], ["O", "6c", 0, 0, 0.1286], ["O", "6c", 0, 0, 0.2903]], "relaxed_in": "r²SCAN", "starting_structure": "a measured one from the Crystallography Open Database"}, "notes_on_the_results": {"notes": ["Sound, from the elastic constants by the DFT code's r²SCAN: not settled, since a strained cell's calculation failed."]}, "run_times": {"this_calculation": ["r²SCAN relaxation in a fixed cell for the elastic constants, with its SCF unconverged, 9 runs (14 atoms, 1,568 k-points, spin-polarised): 5.6 to 36 min each on 16 vCPUs, summing to 98 min.", "r²SCAN relaxation in a fixed cell for the elastic constants, 3 runs (14 atoms, 1,568 k-points, spin-polarised): from 20 min (7 steps) to 40 min (11 steps) on 16 vCPUs (AMD EPYC), summing to 85 min.", "Together these used 49 vCPU-hours."]}}